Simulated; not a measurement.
{"material": "amorphous LaAlO₃", "defect": "Ge in place of La", "method": "These results are calculated by density functional theory, in the hybrid HSE06 unless a key names another functional. The film is modelled by 6 periodic cells, with no surface, which were chosen from 8 for a low energy and a wide gap. First the learned potential PET-MAD-S 1.6 quenched them from the melt at about 60 K/ps, with springs to keep hot anions from pairing. r²SCAN then aged each by keeping whichever of over 100 local disturbances lowered it, and r²SCAN+rVV10 relaxed it to zero stress. Plain r²SCAN then relaxed its atoms once more. Each site is a random La atom of a cell. The film only relaxes about the defect, and isn't melted or annealed with it, so an impurity that was there during growth may be bonded otherwise. Our plane-wave PAW DFT code relaxed each charge at fixed volume and spin, first in r²SCAN (500 eV) from distorted starts and from the neighbouring charges' structures, and then in HSE06 (450 eV) from the best of those, at the k-point (¼, ¼, ¼), with Γ too for the band edges. Spin–orbit coupling and zero-point motion are left out. Charged cells have Kumagai and Oba's correction, and vertical levels that of Gake et al., both in our own code, with the film's dielectric constants from perturbation theory in r²SCAN, at Γ in one to three of its cells.", "known_error": "In our tests, mostly on vacancies, H and main-group guests in oxides and nitrides, a site's thermodynamic level in HSE06 moved by 0.05 eV in VASP at the same structures (root mean square), by 0.2 in a cell four times as large, and by 0.2 with 60% more starts, which moved a mean of six sites by 0.1. Most hardly moved, and a few by 1 eV or more. Those starts moved HSE06's vertical levels by 0.4 eV, and formation energies in both HSE06 and r²SCAN by 0.2, apart from two sites in Si₃N₄. Where we compared them, HSE06's gaps of such cells lay from about 1.5 eV under measured ones (SiO₂ and AlN) to about 1 over (Nb₂O₅), so whether a level near an edge is in a real film's gap isn't settled.", "check_against_measurements": "In HSE06, eleven vertical levels in amorphous oxides were 0.9 eV from measured absorption, photoemission and detrapping energies (root mean square), which misses our bar of 0.6, though an absorption also has the attraction that these leave out. The error in a change was 1.2 eV, against 2.1 for predicting none. HSE06's thermodynamic levels in two silicate glasses failed against redox potentials in melts: under 80% of pairs were in order, and changes were worse than predicting none. A melt compensates each charge and these cells don't, and the errors follow the defect's charge, by about 1 eV for each unit.", "definitions": "A level is the Fermi level at which two relaxed charges are equal in energy, whatever barrier lies between them. A vertical level keeps the atoms of its first charge, and has no attraction between electron and hole. Each method's edges are its own highest filled and lowest empty levels of the same cell with nothing added. They can be tail states, and they and the film's own traps can lie on the miscoordinated atoms that a fast quench leaves. U is the level at which a charge gains an electron less that at which it loses one. It is given only at sites where every carrier is on or beside the defect, and the spin on the Ge changes in both steps with no bond between anions made or broken, so its mean needn't be the difference of the mean levels. A carrier counts as spread if under about half of it lies in a sphere of 15 atoms' volume. So small a cell can't hold a shallow, hydrogen-like state. A state with no unpaired electron is spin-restricted. Each method has its own state of each charge, which is the lowest that it found, except that one with a spread carrier has to be 0.7 eV lower to count, and one with a carrier trapped elsewhere 0.5 eV. Charges that weren't tried can be lower, as the film itself can trap further carriers. A bond is any contact within 0.45 Å of the covalent radii's sum that no third atom bridges at over 80°. Formation energies have the Fermi level at the method's own valence edge, and exchange atoms with Ge and double hcp La. They leave out what the glass itself gained, where undoing the defect shows a gain. If the Ge held all the change, its formal valence would be the charge plus 3. An atom's spin or share is that in its Voronoi cell.", "charges_tried": ["+1", "0", "−1"], "site": "5 of 6", "place_angstrom": [9.48, 7.28, 0.85], "bonds_of_the_La_that_was_there_in_r2scan": "O at 2.30, O at 2.41, O at 2.43, O at 2.56, O at 2.58, O at 2.70, O at 2.77 Å", "the_host_cells_atoms_by_number_of_bonds_in_r2scan": {"Al": {"4": 17, "5": 4}, "La": {"5": 2, "6": 3, "7": 13, "8": 3}, "O": {"3": 23, "4": 38, "5": 2}}, "structure_before_relaxing_made_from_the_r2scan_host": {"lattice_angstrom": [[12.096, -0.073, 0.108], [-0.079, 11.02, -0.047], [0.104, -0.046, 11.244]], "positions_angstrom": {"Al1": [0.77, 8.32, 5.55], "Al2": [2.89, 8.77, 4.11], "Al3": [4.6, 5.72, 1.09], "Al4": [5.71, 1.34, 2.55], "Al5": [9.34, 0.6, 2.74], "Al6": [5.94, 9.63, 8.11], "Al7": [11.64, 0.06, 6.78], "Al8": [9.26, 5.46, 4.61], "Al9": [7.1, 4.08, 8.03], "Al10": [11.42, 5.72, 6.35], "Al11": [1.93, 6.3, 7.54], "Al12": [6.08, 7.78, 10.46], "Al13": [5.08, 6.49, 6.6], "Al14": [11.59, 6.5, 3.32], "Al15": [3.02, 8.82, 7.15], "Al16": [7.51, 5.33, 10.33], "Al17": [8.92, 10.6, 7.87], "Al18": [7.37, 9.77, 1.69], "Al19": [12.08, 1.27, 9.54], "Al20": [9.85, -0.16, 10.96], "Al21": [2.77, 9.16, 10.23], "La22": [2.31, 1.0, 4.18], "La23": [10.64, 4.57, 9.66], "La24": [2.7, 2.01, 0.45], "La25": [9.86, 9.1, 4.39], "La26": [8.74, 2.22, 5.39], "La27": [1.43, 6.04, 11.43], "La28": [11.6, 3.18, 2.11], "La29": [7.63, 3.83, 2.19], "La30": [2.76, 5.39, 3.71], "La31": [8.23, 7.25, 7.61], "La32": [3.66, 0.78, 8.26], "La33": [4.22, 4.38, 9.4], "La34": [6.47, 6.92, 3.92], "La35": [6.75, 1.45, 10.27], "La36": [4.19, 9.48, 1.5], "La37": [0.3, 10.07, 1.31], "La38": [5.9, 10.49, 5.09], "La39": [1.32, 3.11, 7.17], "La40": [5.02, 3.24, 5.57], "La41": [11.62, 8.39, 9.1], "O42": [11.49, 2.68, 8.63], "O43": [7.3, 10.29, 7.16], "O44": [4.6, 9.65, 7.0], "O45": [2.32, 9.49, 5.63], "O46": [11.35, 8.01, 2.48], "O47": [9.45, 2.34, 2.91], "O48": [8.75, 7.04, 5.16], "O49": [3.62, 3.14, 7.52], "O50": [7.16, 2.69, 7.01], "O51": [4.24, 8.27, 10.6], "O52": [6.11, 10.66, 2.53], "O53": [11.71, 9.58, 5.78], "O54": [2.76, 3.28, 4.66], "O55": [4.47, 2.16, 10.04], "O56": [4.62, 8.75, 3.91], "O57": [11.27, 0.91, 11.1], "O58": [-0.23, -0.1, 8.42], "O59": [3.54, 6.91, 1.84], "O60": [8.41, 5.06, 8.61], "O61": [12.29, 3.92, 11.41], "O62": [4.32, 0.97, 5.65], "O63": [11.53, 6.98, 5.07], "O64": [2.51, 9.65, 8.6], "O65": [7.77, 4.57, 4.43], "O66": [1.98, 5.44, 9.04], "O67": [6.65, 3.78, 9.73], "O68": [1.1, 1.65, 2.17], "O69": [12.77, 1.2, 6.09], "O70": [11.29, 6.51, 10.73], "O71": [5.56, -0.17, 9.3], "O72": [1.31, 8.35, 10.8], "O73": [10.83, -0.25, 2.89], "O74": [5.66, 6.04, -0.34], "O75": [2.19, 9.79, 2.88], "O76": [5.73, 5.24, 2.34], "O77": [1.04, 5.3, 6.37], "O78": [2.63, 10.62, 0.06], "O79": [8.4, 11.07, 4.15], "O80": [8.85, 0.26, 9.56], "O81": [6.43, 9.0, 0.47], "O82": [10.46, 9.27, 11.1], "O83": [8.1, 8.48, 2.64], "O84": [10.34, 4.51, 5.63], "O85": [10.87, 6.28, 7.9], "O86": [10.03, 5.63, 3.01], "O87": [1.72, 1.71, 9.43], "O88": [9.61, 9.0, 7.96], "O89": [6.29, 7.61, 6.07], "O90": [1.84, 7.41, 4.37], "O91": [8.64, 4.79, 0.24], "O92": [3.54, 7.05, 7.26], "O93": [5.81, 5.16, 7.52], "O94": [4.0, 1.18, 2.36], "O95": [3.38, 4.54, 0.5], "O96": [6.25, 8.08, 8.74], "O97": [9.91, 0.51, 6.69], "O98": [7.94, 7.06, 10.34], "O99": [1.18, 7.84, 7.22], "O100": [4.66, 5.67, 5.09], "O101": [8.62, 0.02, 1.17], "O102": [6.44, 2.14, 1.2], "O103": [12.73, 5.33, 2.68], "O104": [6.43, 2.05, 4.0], "Ge105": [9.48, 7.28, 0.85]}}, "gap_in_hse06_ev": 5.19, "gap_in_r2scan_ev": 4.09, "levels": [{"charges": "+1/0", "above_valence_edge_in_hse06_ev": 3.39, "below_conduction_edge_in_hse06_ev": 1.81, "above_valence_edge_in_r2scan_ev": 2.56}, {"charges": "0/−1", "above_valence_edge_in_hse06_ev": 2.45, "below_conduction_edge_in_hse06_ev": 2.75, "above_valence_edge_in_r2scan_ev": 1.53}, {"charges": "+1/−1", "above_valence_edge_in_hse06_ev": 2.92, "below_conduction_edge_in_hse06_ev": 2.28, "above_valence_edge_in_r2scan_ev": 2.04}], "vertical_levels": [{"from_charge": "0", "to_charge": "+1", "above_valence_edge_in_hse06_ev": 0.45, "below_conduction_edge_in_hse06_ev": 4.75}, {"from_charge": "0", "to_charge": "−1", "above_valence_edge_in_hse06_ev": 3.96, "below_conduction_edge_in_hse06_ev": 1.23}, {"from_charge": "−1", "to_charge": "0", "above_valence_edge_in_hse06_ev": 0.69, "below_conduction_edge_in_hse06_ev": 4.51}], "u_by_charge_in_hse06_ev": {"0": -0.94}, "states_in_hse06": [{"charge": "+1", "unpaired_electrons": 0, "lowest_of_the_charges_tried_at_fermi_levels": "below 2.92 eV", "formation_energy_in_r2scan_ev": 3.78, "correction_included_in_hse06_ev": -0.05, "bonds_of_the_added_Ge": "O at 1.73, O at 1.76, O at 1.78, O at 1.81 Å", "other_minima": [{"uncorrected_energy_over_this_in_hse06_ev": 0.31, "unpaired_electrons": 0}], "unpaired_electrons_tried_in_either_method": [0], "starts": {"HSE06": 2, "r²SCAN": 8}, "largest_force_ev_per_angstrom": 0.021, "relaxed_positions_of_atoms_that_moved_over_0.15_angstrom": {"Al8": [9.24, 5.28, 4.69], "Al9": [7.11, 4.26, 8.12], "Al12": [5.81, 7.92, 10.51], "Al14": [11.39, 6.31, 3.2], "Al16": [7.62, 5.33, 10.58], "Al20": [9.77, -0.29, 11.02], "La29": [7.75, 3.73, 2.21], "La31": [8.26, 7.31, 7.45], "La35": [6.82, 1.62, 10.25], "La37": [0.38, 10.26, 1.31], "La39": [1.21, 3.09, 7.32], "O42": [11.42, 2.62, 8.78], "O46": [10.81, 7.63, 2.15], "O47": [9.55, 2.22, 2.93], "O50": [7.3, 2.85, 7.16], "O54": [2.94, 3.3, 4.43], "O57": [11.3, 0.61, 11.1], "O60": [8.29, 5.4, 8.84], "O63": [11.51, 6.93, 4.93], "O67": [6.56, 3.91, 9.75], "O73": [10.8, -0.47, 2.87], "O74": [5.82, 6.2, -0.35], "O76": [5.89, 5.18, 2.22], "O82": [10.28, 9.06, 11.12], "O83": [7.88, 8.56, 2.93], "O84": [10.3, 4.45, 5.82], "O86": [10.07, 5.15, 3.13], "O91": [8.61, 4.11, 0.02], "O96": [6.53, 8.19, 8.95], "O98": [8.53, 6.73, 11.45], "Ge105": [9.98, 7.46, 0.54]}}, {"charge": "0", "unpaired_electrons": 1, "carriers": "on or beside the defect", "formation_energy_in_r2scan_ev": 6.34, "bonds_of_the_added_Ge": "O at 1.78, O at 1.78, O at 1.82 Å", "atoms_with_most_spin": [{"atom": "Ge105", "spin": 0.54}, {"atom": "O98", "spin": 0.14, "from_the_added_atom_angstrom": 1.8, "bonds": "Ge at 1.78, Al at 1.84, La at 2.89 Å"}], "unpaired_electrons_tried_in_either_method": [1], "starts": {"HSE06": 1, "r²SCAN": 17}, "largest_force_ev_per_angstrom": 0.04, "relaxed_positions_of_atoms_that_moved_over_0.15_angstrom": {"Al12": [5.85, 7.9, 10.49], "La25": [9.88, 9.02, 4.25], "La28": [11.6, 3.33, 2.2], "La30": [2.88, 5.47, 3.61], "La39": [1.18, 3.06, 7.32], "O42": [11.4, 2.64, 8.81], "O46": [11.45, 8.06, 2.62], "O54": [2.91, 3.32, 4.45], "O57": [11.29, 0.62, 11.09], "O70": [11.17, 6.61, 10.84], "O74": [5.77, 6.15, -0.4], "O82": [10.24, 9.1, 11.03], "O83": [7.89, 8.58, 2.93], "O84": [10.34, 4.46, 5.8], "O86": [10.23, 5.41, 3.15], "O91": [8.56, 4.39, 0.07], "O96": [6.44, 8.15, 8.88], "O98": [8.42, 6.92, 10.42], "O103": [12.85, 5.41, 2.63], "Ge105": [9.63, 7.47, 0.27]}}, {"charge": "−1", "unpaired_electrons": 0, "carriers": "on or beside the defect", "lowest_of_the_charges_tried_at_fermi_levels": "above 2.92 eV", "formation_energy_in_r2scan_ev": 7.86, "correction_included_in_hse06_ev": 0.26, "bonds_of_the_added_Ge": "O at 1.87, O at 1.95, O at 1.99 Å", "unpaired_electrons_tried_in_either_method": [0, 2], "starts": {"HSE06": 1, "r²SCAN": 18}, "largest_force_ev_per_angstrom": 0.026, "relaxed_positions_of_atoms_that_moved_over_0.15_angstrom": {"Al4": [5.55, 1.34, 2.41], "Al5": [9.34, 0.53, 2.94], "Al9": [7.05, 3.94, 7.86], "Al12": [5.83, 7.88, 10.52], "Al16": [7.36, 5.14, 10.58], "Al18": [7.33, 9.67, 1.81], "Al20": [9.81, -0.24, 11.09], "La23": [10.31, 4.62, 9.7], "La25": [9.62, 9.24, 4.85], "La26": [8.91, 2.48, 5.85], "La29": [7.62, 3.64, 2.34], "La31": [8.25, 6.97, 7.57], "La38": [5.99, 10.63, 5.03], "La39": [1.14, 3.18, 7.44], "O42": [11.31, 2.63, 8.77], "O46": [11.52, 7.75, 2.04], "O49": [3.47, 3.15, 7.5], "O50": [6.81, 2.44, 7.0], "O54": [2.86, 3.28, 4.37], "O60": [8.7, 4.3, 7.58], "O61": [12.12, 4.05, 11.38], "O65": [7.89, 4.4, 4.57], "O67": [6.66, 3.84, 9.57], "O69": [12.81, 1.26, 6.24], "O70": [11.14, 6.62, 10.75], "O73": [10.72, -0.51, 3.11], "O78": [2.49, 10.61, 0.12], "O79": [8.35, 11.27, 4.38], "O80": [8.84, 0.1, 9.65], "O81": [6.43, 8.76, 0.65], "O83": [7.79, 8.78, 3.23], "O84": [10.58, 4.45, 5.53], "O86": [10.11, 5.44, 3.03], "O88": [9.59, 8.88, 7.8], "O91": [8.41, 4.23, 0.24], "O94": [3.86, 1.08, 2.25], "O96": [6.47, 8.16, 8.94], "O98": [8.39, 6.17, 9.69], "O101": [8.63, -0.11, 1.32], "O102": [6.3, 2.15, 1.08], "O104": [6.19, 2.1, 3.83], "Ge105": [10.0, 7.57, 0.77]}}]}